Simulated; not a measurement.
{"formula": "Sn3Ir2Se3", "space_group": "R-3", "property": "Mössbauer parameters", "of": {"nucleus": "119Sn"}, "method": {"name": "r²SCAN", "program": "dft", "known_error": "In our tests its isomer shifts missed 27 measured ones by 0.12 mm/s on average, and its splittings were typically a quarter off, and too large for tin(II)."}, "notes": ["The parameters are for atoms at rest. Velocities are for the γ ray of 23.87 keV. The splitting has the sign of eQVzz, for the excited level's tabulated quadrupole moment Q of −132 mb (Stone, IAEA, INDC(NDS)-0833, 2021). A site's number counts its element's sites in the structure's order.", "The isomer shift is against CaSnO₃ or SnO₂, from the density at the nucleus by a straight line that is fitted to the measured shifts of 27 sites. How well it ranks similar crystals hasn't been tested.", "Spin–orbit coupling is left out, which can move the gradients at and beside Sn and Ir. In our tests it moved some heavy elements' by next to nothing, and Bi's in Bi₂Se₃ by over half."], "structure": {"cell": {"a": 12.75, "c": 15.641}, "sites": [["Sn", "18f", 0.0103, 0.1716, 0.3395], ["Sn", "18f", 0.0608, 0.6049, 0.6068], ["Ir", "6c", 0, 0, 0.2463], ["Ir", "18f", 0.0004, 0.5002, 0.7549], ["Se", "18f", 0.0173, 0.1813, 0.8344], ["Se", "18f", 0.0523, 0.601, 0.1005]], "relaxed_in": "r²SCAN", "starting_structure": "a calculated one from the Materials Project"}, "values": {"sites": {"Sn1": {"isomer_shift_mm_per_s": 2.11, "quadrupole_splitting_mm_per_s": 3.36, "Vzz_1e21_V_per_m2": -38.7, "asymmetry": 0.53, "Vzz_axis": "at 27° to its shortest bond (to Ir)"}, "Sn2": {"isomer_shift_mm_per_s": 2.11, "quadrupole_splitting_mm_per_s": 3.34, "Vzz_1e21_V_per_m2": -38.6, "asymmetry": 0.52, "Vzz_axis": "at 26° to its shortest bond (to Ir)"}}, "mean_isomer_shift_mm_per_s": 2.11}, "ground_state": {"method": "r²SCAN", "program": "dft", "energy_above_hull_meV_per_atom": 0, "magnetic_order": "none"}, "notes_on_the_results": {"notes": ["By Löwdin's projections, Sn1's valence shell holds 1.51 s and 2.28 p electrons, of which the p orbital along the axis of Vzz holds 0.99 electrons, and the two across it 0.65 each on average; Sn2's valence shell holds 1.51 s and 2.28 p electrons, of which the p orbital along the axis of Vzz holds 0.99 electrons, and the two across it 0.65 each on average. These counts move charge from anions to cations, so they compare only between sites with like neighbours, and to about 0.03 electron. In our tests such counts followed large changes of a gradient, but not always those of about 10%. In a few test crystals an s electron was worth about +3.6 mm/s of shift, and a p electron −0.4.", "The remaining notes are on the crystal's structure and ground state.", "At its size, the gap in r²SCAN is typically 20 to 40% too narrow, by our tests, and can be under half the real one."]}, "run_times": {"this_property": ["r²SCAN single point with electric field gradients (32 atoms, 54 k-points): 20 s on 16 vCPUs (AMD EPYC).", "r²SCAN single point (32 atoms, 54 k-points): 39 s on 16 vCPUs (AMD EPYC).", "Together these used 16 vCPU-minutes."]}}